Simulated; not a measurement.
{"formula": "Sr3In2Sn9", "space_group": "Immm", "property": "electric field gradients and quadrupole couplings", "method": {"name": "r²SCAN", "program": "dft", "known_error": "In our tests on 74 crystals, 83 quadrupole couplings of various elements lay typically 10% from the measured ones, and within 25% four times in five, though small ones can be far off."}, "notes": ["The gradients are for atoms at rest. Vzz is the tensor's principal value of largest size. A coupling is the size of eQVzz/h, for the isotope's tabulated quadrupole moment Q (Stone, IAEA, INDC(NDS)-0833, 2021). A site's number counts its element's sites in the structure's order.", "Spin–orbit coupling is left out, which can move the gradients at and beside In and Sn. In our tests it moved some heavy elements' by next to nothing, and Bi's in Bi₂Se₃ by over half.", "The remaining notes are on the crystal's structure and ground state.", "r²SCAN puts grey tin, the reference for Sn, about 0.1 eV per atom too far below white tin, the metal (against the real difference in Mehl et al., arXiv:2010.07168). So a metal's formation energy can be about 0.1 eV too high for each Sn atom, as our fit to measured intermetallics also finds, with a wide scatter. That changes its energy above the hull only where elemental Sn is a competing phase."], "caution": "Some of these results are doubtful; see the notes after them.", "structure": {"cell": {"a": 5.422, "b": 11.405, "c": 13.724}, "sites": [["Sr", "2a", 0, 0, 0], ["Sr", "4i", 0, 0, 0.3008], ["In", "4h", 0, 0.177, 0.5], ["Sn", "2d", 0.5, 0, 0.5], ["Sn", "8l", 0, 0.272, 0.1414], ["Sn", "8l", 0, 0.3661, 0.3464]], "relaxed_in": "r²SCAN", "starting_structure": "a calculated one from the Alexandria database"}, "values": {"sites": {"Sr1": {"Vzz_1e21_V_per_m2": 0.6, "asymmetry": 0.09, "isotope": "87Sr", "quadrupole_coupling_size_MHz": 4.41, "highest_NQR_line_MHz": 0.735}, "Sr2": {"Vzz_1e21_V_per_m2": 1.31, "asymmetry": 0.25, "isotope": "87Sr", "quadrupole_coupling_size_MHz": 9.63, "highest_NQR_line_MHz": 1.6}, "In": {"Vzz_1e21_V_per_m2": 6.73, "asymmetry": 0.62, "Vzz_axis": "along a", "isotope": "115In", "quadrupole_coupling_size_MHz": 126, "highest_NQR_line_MHz": 20.3}, "Sn1": {"Vzz_1e21_V_per_m2": 10.8, "asymmetry": 0.51}, "Sn2": {"Vzz_1e21_V_per_m2": 7.02, "asymmetry": 0.93}, "Sn3": {"Vzz_1e21_V_per_m2": 5.12, "asymmetry": 0.4}}}, "ground_state": {"method": "r²SCAN", "program": "dft", "energy_above_hull_meV_per_atom": 126, "magnetic_order": "none"}, "notes_on_the_results": {"notes": ["By Löwdin's projections, In's p orbital along the axis of Vzz holds 0.55 electrons, and the two across it 0.66 each on average. These counts move charge from anions to cations, so they compare only between sites with like neighbours, and to about 0.03 electron. In our tests an imbalance of under 0.2 electron followed the gradient poorly.", "At Sr1, Sr2, Sn1, Sn2 and Sn3, a coarser mesh of k-points may change the gradient by up to a quarter, or by 0.04 × 10²¹ V/m² where it is small.", "Where the asymmetry is near 1, Vzz's sign and axis say little."]}, "run_times": {"this_property": ["r²SCAN single point with electric field gradients, 2 runs (14 atoms): 29 s (288 k-points) and 33 s (540 k-points) on 16 vCPUs (Intel Xeon).", "r²SCAN single point (14 atoms, 288 k-points): 37 s on 16 vCPUs (Intel Xeon).", "Together these used 26 vCPU-minutes."]}}